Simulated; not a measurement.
{"formula": "Ba2LaZn", "space_group": "P4mm", "property": "magnetic ground state among collinear orders", "method": {"name": "r²SCAN", "program": "dft", "known_error": "On metals with no moment on V to Ni or in an f shell in our tests, it told rightly whether a magnet has a net moment or is an antiferromagnet in 4 of 7, gave moments to 7 of 18 that have no magnetic order, and made weak magnets' moments several times too large. Its competing phases and elements may have used any of our builds. Put on one zero, their energies agreed within 0.13 meV per atom in nine of ten, but about one magnetic run in fifty ended in another state."}, "notes": ["The moments are spins alone, and a site's is that within a sphere whose radius is about 0.4 of its atom's shortest bond.", "r²SCAN can give a metal moments that are too large, or that the real one lacks, and can choose the wrong order."], "caution": "Some of these results are doubtful; see the notes after them.", "values": {"magnetic_order": "antiferromagnetic", "kind_of_order_is_decided_in_this_method": true, "net_moment_μB_per_formula_unit": 0.0, "site_moments_μB": {"La": [0.18, -0.18], "Zn": [0.05, -0.05]}, "list_of_orders": [{"order": "the ground state's order (spins opposed in none of the La–La pairs at 4.02 Å and all at 10.69 Å)", "energy_meV_per_magnetic_atom": -4.3}, {"order": "spins opposed in none of the La–La pairs at 4.02 Å and half at 10.69 Å", "energy_meV_per_magnetic_atom": -3.4}, {"order": "parallel spins", "energy_meV_per_magnetic_atom": 0}, {"order": "spins opposed in 1/4 of the La–La pairs at 4.02 Å and all at 10.69 Å", "energy_meV_per_magnetic_atom": 44}]}, "structure": {"cell": {"a": 4.001, "c": 10.816}, "sites": [["Ba", "1a", 0, 0, 0], ["Ba", "1b", 0.5, 0.5, 0.3568], ["La", "1a", 0, 0, 0.6708], ["Zn", "1b", 0.5, 0.5, 0.8034]], "relaxed_in": "r²SCAN", "starting_structure": "a calculated one from the Alexandria database"}, "ground_state": {"method": "r²SCAN", "program": "dft", "energy_above_hull_meV_per_atom": 60}, "notes_on_the_results": {"notes": ["By their coarse meshes of k-points, the list's energies can be several meV off.", "Spins are parallel out to 8.95 Å, and opposed in all of the La–La pairs at 10.82 Å and in none at 11.32 Å. The spins form alternating (001) layers, 10.8 Å apart.", "This is the lowest state found from nine collinear starts. The list's distances and energies, per La, are from rougher runs with fewer k-points, on the structure relaxed from parallel spins. With the two compared states relaxed and with the full k-points, this state lies 10.9 meV per La below parallel spins. The list leaves out the state without moments, which lies at +91."]}}